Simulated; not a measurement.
{"formula": "SrPd4In6", "space_group": "P-6m2", "property": "electric field gradients and quadrupole couplings", "method": {"name": "r²SCAN", "program": "our DFT code", "known_error": "In our tests on 74 crystals, 83 quadrupole couplings of various elements lay typically 10% from the measured ones, and within 25% four times in five, though small ones can be far off."}, "notes": ["The gradients are for atoms at rest. Vzz is the tensor's principal value of largest size. A coupling is the size of eQVzz/h, for the isotope's tabulated quadrupole moment Q (Stone, IAEA, INDC(NDS)-0833, 2021). A site's number counts its element's sites in the structure's order.", "Spin–orbit coupling is left out, which can move the gradients at and beside In. In our tests it moved some heavy elements' by next to nothing, and Bi's in Bi₂Se₃ by over half."], "caution": "Some of these results are doubtful; see the notes after them.", "structure": {"cell": {"a": 7.839, "c": 4.379}, "sites": [["Sr", "1a", 0, 0, 0], ["Pd", "1c", "1/3", "2/3", 0], ["Pd", "3k", 0.7917, 0.2083, 0.5], ["In", "3j", 0.5342, 0.4658, 0], ["In", "3k", 0.1966, 0.8034, 0.5]], "relaxed_in": "r²SCAN", "starting_structure": "a guess, made by putting other elements into a known structure and scaling its cell"}, "values": {"sites": {"Sr": {"Vzz_1e21_V_per_m2": -2.82, "asymmetry": 0.0, "isotope": "87Sr", "quadrupole_coupling_size_MHz": 20.8, "highest_NQR_line_MHz": 3.47}, "Pd1": {"Vzz_1e21_V_per_m2": -4.11, "asymmetry": 0.0, "isotope": "105Pd", "quadrupole_coupling_size_MHz": 65.6, "highest_NQR_line_MHz": 19.7}, "Pd2": {"Vzz_1e21_V_per_m2": -2.67, "asymmetry": 0.79, "isotope": "105Pd", "quadrupole_coupling_size_MHz": 42.7, "highest_NQR_line_MHz": 11.7}, "In1": {"Vzz_1e21_V_per_m2": -4.96, "asymmetry": 0.42, "Vzz_axis": "along c", "isotope": "115In", "quadrupole_coupling_size_MHz": 92.5, "highest_NQR_line_MHz": 15.2}, "In2": {"Vzz_1e21_V_per_m2": 4.01, "asymmetry": 0.65, "Vzz_axis": "along c", "isotope": "115In", "quadrupole_coupling_size_MHz": 74.9, "highest_NQR_line_MHz": 12.0}}}, "ground_state": {"method": "r²SCAN", "program": "our DFT code", "energy_above_hull_meV_per_atom": 14, "magnetic_order": "none"}, "notes_on_the_results": {"notes": ["At In2, a coarser mesh of k-points changes the gradient by 7%.", "By Löwdin's projections, In1's p orbital along the axis of Vzz holds 0.71 electrons, and the two across it 0.67 each on average; In2's p orbital along the axis of Vzz holds 0.66 electrons, and the two across it 0.68 each on average. These counts move charge from anions to cations, so they compare only between sites with like neighbours, and to about 0.03 electron. In our tests an imbalance of under 0.2 electron followed the gradient poorly.", "The gradient at Pd1 and Pd2 is what is left of large parts that cancel. In our repeats of gradients over 0.3 × 10²¹ V/m² that passed our other checks, our DFT code's and VASP's sizes differed by over a quarter at 3 of 36 sites of Pd and 12 of 55 of Pt.", "At Sr, Pd1 and Pd2, a coarser mesh of k-points may change the gradient by up to a quarter, or by 0.04 × 10²¹ V/m² where it is small."]}, "run_times": {"this_property": ["Our DFT code, r²SCAN single point with electric field gradients (11 atoms, 960 k-points): 16 s on 16 vCPUs (Intel Xeon).", "Our DFT code, r²SCAN single point with electric field gradients (11 atoms, 539 k-points): 61 s on 4 vCPUs (Intel Xeon).", "Our DFT code, r²SCAN single point (11 atoms, 588 k-points): 98 s on 4 vCPUs (Intel Xeon).", "Together these used 15 vCPU-minutes."]}}